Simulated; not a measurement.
{"formula": "Ag2GeTe3", "space_group": "Cc", "property": "Seebeck coefficient against doping and temperature", "of": {"carriers": "electrons"}, "method": {"name": "Boltzmann equation at a constant relaxation time, on r²SCAN's bands with spin–orbit coupling and without rVV10", "program": "The DFT code and BoltzTraP2 26.3.1", "known_error": "In our tests on six undoped semimetals at 300 K, it had the wrong sign in four, and missed the measured coefficients by 9 to 177 μV/K. In later tests with the DFT code on ScAs and WSi₂, whose bands overlap by over 1 eV, it had the right signs, and missed their small coefficients by up to 7 μV/K. In our tests on 18 doped crystals with gaps under 1 eV in r²SCAN, it missed 76 measured coefficients by 24 μV/K in the median, and nine in ten by under 100."}, "notes": ["BoltzTraP2 interpolated the bands from 352 k-points that symmetry leaves distinct, and misses further points near the edges by about 1 meV.", "The undoped values hang on the gap, and the coefficient above all on the assumption that electrons and holes have the same relaxation time.", "Each mass is that of one parabolic band with as many electrons and the same conductivity or Seebeck coefficient. Those are of the electrons alone, and count the undoped crystal's own among them.", "The values without an axis are for grains of all orientations side by side. In so low a symmetry the axes are the conductivity's principal ones, which are found anew at each doping and temperature.", "While one sign of carrier conducts, the coefficient depends on how the relaxation time changes with energy, and not on its length. The second set of values has scattering in proportion to the density of states, which in doped crystals missed measurements by more, nearly always falling short, and sometimes had the wrong sign.", "Doping only moves the Fermi level in the static crystal's bands, which is crude at 10²¹ per cm³. Phonon drag and polarons are left out, and whether the crystal can be so doped or so heated isn't calculated.", "The remaining notes are on the crystal's structure and ground state.", "r²SCAN+rVV10 puts Cu's and Ag's filled d levels too high, so such a compound's gap is typically 0.6 to 1.1 eV too narrow, and can close.", "With spin–orbit coupling a gap in r²SCAN+rVV10 is usually too narrow, so it needn't be nearer the real one than the gap without."], "caution": "Some of these results are doubtful; see the notes after them.", "structure": {"cell": {"a": 7.511, "b": 13.495, "c": 7.538, "beta": 106.66}, "sites": [["Ag", "4a", 0, 0.0948, 0], ["Ag", "4a", 0.048, 0.2653, 0.5526], ["Ge", "4a", 0.0453, 0.4183, 0.0455], ["Te", "4a", 0.4252, 0.2384, 0.6688], ["Te", "4a", 0.4015, 0.4154, 0.1215], ["Te", "4a", 0.3971, 0.073, 0.175]], "relaxed_in": "r²SCAN+rVV10", "starting_structure": "a calculated one from the Open Quantum Materials Database"}, "values": {"net_doping_per_cm3": [1e+18, 1e+19, 1e+20, 1e+21], "seebeck_coefficient_microvolt_per_K": {"300 K": [-133, -115, -88, -37], "600 K": [-64, -146, -162, -64], "900 K": [-26, -55, -171, -84]}, "seebeck_coefficient_with_scattering_by_density_of_states_microvolt_per_K": {"300 K": [-81, 30, 37, -14], "600 K": [-65, -38, 48, 3], "900 K": [-47, -42, 7, 27]}, "seebeck_coefficient_by_axis_microvolt_per_K": {"best conducting": {"300 K": [-118, -98, -102, -38], "600 K": [-24, -119, -181, -66], "900 K": [-5, -38, -187, -86]}, "second": {"300 K": [-143, -145, -73, -39], "600 K": [-141, -196, -141, -66], "900 K": [-76, -96, -156, -86]}, "third": {"300 K": [-155, -110, -84, -32], "600 K": [-55, -137, -152, -57], "900 K": [-13, -41, -158, -78]}}, "conductivity_over_relaxation_time_1e18_per_ohm_m_s": {"300 K": [0.35, 1.5, 6.7, 32], "600 K": [1.1, 1.4, 5.5, 29], "900 K": [2.9, 2.9, 5.0, 25]}, "conductivity_over_relaxation_time_by_axis_1e18_per_ohm_m_s": {"best conducting": {"300 K": [0.55, 2.0, 9.0, 53], "600 K": [1.6, 1.9, 7.7, 47], "900 K": [4.1, 4.2, 7.1, 40]}, "second": {"300 K": [0.26, 1.2, 6.3, 24], "600 K": [0.9, 1.2, 5.0, 22], "900 K": [2.4, 2.5, 4.4, 20]}, "third": {"300 K": [0.25, 1.1, 4.8, 20], "600 K": [0.82, 1.0, 3.9, 18], "900 K": [2.1, 2.1, 3.4, 16]}}, "undoped_seebeck_coefficient_microvolt_per_K": {"300 K": -78, "600 K": -50, "900 K": -23}, "undoped_seebeck_coefficient_with_scattering_by_density_of_states_microvolt_per_K": {"300 K": -115, "600 K": -68, "900 K": -47}, "undoped_seebeck_coefficient_by_axis_microvolt_per_K": {"best conducting": {"300 K": -61, "600 K": -10, "900 K": -1}, "second": {"300 K": -86, "600 K": -130, "900 K": -73}, "third": {"300 K": -109, "600 K": -42, "900 K": -10}}, "undoped_conductivity_over_relaxation_time_1e18_per_ohm_m_s": {"300 K": 0.24, "600 K": 1.1, "900 K": 2.9}, "undoped_conductivity_over_relaxation_time_by_axis_1e18_per_ohm_m_s": {"best conducting": {"300 K": 0.38, "600 K": 1.6, "900 K": 4.1}, "second": {"300 K": 0.17, "600 K": 0.88, "900 K": 2.4}, "third": {"300 K": 0.16, "600 K": 0.81, "900 K": 2.1}}, "undoped_carriers_of_each_sign_per_cm3": {"300 K": 6.6e+17, "600 K": 7.6e+18, "900 K": 3.2e+19}, "fermi_level_above_the_conduction_band_bottom_eV": {"300 K": [0.03, 0.12, 0.23, 0.41], "600 K": [0.03, 0.06, 0.19, 0.4], "900 K": [0.03, 0.04, 0.13, 0.37]}, "conductivity_mass_in_electron_masses": {"300 K": [0.11, 0.19, 0.42, 0.88], "600 K": [0.3, 0.33, 0.51, 0.97], "900 K": [0.56, 0.57, 0.66, 1.1]}, "seebeck_mass_in_electron_masses": {"300 K": [0.091, 0.2, 0.67, 1.2], "600 K": [0.34, 0.39, 0.76, 1.1], "900 K": [0.69, 0.7, 0.84, 0.99]}, "highest_power_factor_over_relaxation_time_1e10_W_per_m_K2_s": {"300 K": 7.4, "600 K": 19, "900 K": 25}, "doping_at_that_power_factor_per_cm3": {"300 K": 4e+20, "600 K": 3e+20, "900 K": 4e+20}, "seebeck_coefficient_at_that_power_factor_microvolt_per_K": {"300 K": -66, "600 K": -117, "900 K": -138}, "with_a_coefficient_of_at_least_100_microvolt_per_K": {"highest_power_factor_over_relaxation_time_1e10_W_per_m_K2_s": {"300 K": 3.8}, "doping_at_that_power_factor_per_cm3": {"300 K": 4e+19}, "seebeck_coefficient_at_that_power_factor_microvolt_per_K": {"300 K": -100}}, "gap_of_these_bands_eV": 0.05}, "ground_state": {"method": "r²SCAN+rVV10", "program": "dft", "energy_above_hull_meV_per_atom": 13, "magnetic_order": "none"}, "notes_on_the_results": {"notes": ["The undoped crystal's own electrons and holes change the coefficient by 10 μV/K or more up to 10¹⁸ per cm³ at 300 K, up to 10¹⁹ at 600 K and up to 10²⁰ at 900 K, and the second set's often at heavier doping and lower temperature too. Those values hang on the gap, and on giving electrons and holes the same relaxation time. r²SCAN usually makes a gap too narrow. HSE06 gives these bands a gap of 0.27 eV.", "The bands have a gap of 0.05 eV, against a gap of 0.18 eV without spin–orbit coupling. A narrow gap or an overlap can change much with the method, and these results with it.", "Within 0.3 eV of their bottom, the conduction bands have minima at a point near k = (0.03, 0, 0) (2 valleys, in one spin–orbit branch), at a point near k = (0.32, 0.98, −0.33) (2 valleys, in one spin–orbit branch, 0.14 eV higher), at a point near k = (0.3, 1, −0.33) (2 valleys, in one spin–orbit branch, 0.20 eV higher) and at the zone-boundary point k = (0, 1, 0) (one valley, in one spin–orbit branch, 0.28 eV higher). Here k is in the reciprocal axes of the conventional cell. Valleys with a barrier of under 15 meV between them count as one. Where the coupling parts the spins, a valley that is named for a point may lie beside it.", "The highest power factor is sought among the dopings of 10¹⁷ to 10²¹ per cm³ that give the coefficient the carriers' own sign, and leave the Fermi level within 0.5 eV of the gap. At 300 K its coefficient is under 100 μV/K in size, so the carriers' own conduction of heat would leave a poor thermoelectric.", "The remaining notes are on the crystal's structure and ground state.", "The crystal's relaxation moved far from the starting structure."]}, "run_times": {"this_property": ["r²SCAN single point, 2 runs (12 atoms): 17 s (3×3×3 k-mesh) and 43 s (5×5×5 k-mesh) on 4 vCPUs (AMD EPYC).", "r²SCAN single point with band energies (12 atoms, 4×4×4 k-mesh, bands at 95 k-points): 24 s on 16 vCPUs (AMD EPYC).", "r²SCAN single point with band energies, 3 runs (12 atoms, 4×4×4 k-mesh): from 33 s (bands at 15 k-points) to 40 s (bands at 20 k-points) on 4 vCPUs (AMD EPYC), summing to 1.8 min.", "r²SCAN+SOC single point with band energies, 4 runs (12 atoms, 60 k-points): from 52 s (bands at 34 k-points) to 2.5 min (bands at 166 k-points) on 16 vCPUs (AMD EPYC), summing to 6.6 min.", "BoltzTraP2, band interpolation and Boltzmann transport (12 atoms, 14 bands, 352 irreducible k-points): 17 s on 4 vCPUs (Intel Xeon).", "BoltzTraP2, band interpolation and search for valleys (12 atoms, 14 bands, 352 irreducible k-points): 11 s on 4 vCPUs (Intel Xeon).", "Together these used 2.1 vCPU-hours."]}}